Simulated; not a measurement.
{"formula": "ZrTiS6", "space_group": "Pm", "property": "spin–orbit splittings at the band edges", "method": {"name": "r²SCAN with spin–orbit coupling", "program": "dft", "known_error": "In our tests on 11 semiconductors with no atom heavier than tellurium, r²SCAN's split-off energies were typically 5% under the measured ones (in Carrier and Wei, arXiv:cond-mat/0403409), while its gaps are usually too narrow, and its spin splittings have had only one test against measurement (Sakano et al., arXiv:1205.3005)."}, "notes": ["The bands, and so the gap, were made self-consistent with spin–orbit coupling, with no atom moved.", "Coordinates of k are in the reciprocal axes of the conventional cell."], "caution": "The crystal's structure or ground state is in some doubt; see the notes after the results.", "values": {"r²SCAN_gap_without_the_coupling_eV": 0.88, "r²SCAN_gap_with_the_coupling_eV": 0.87, "valence_top_at": "Γ", "conduction_bottom_at": "zone-boundary point k = (0, 0, 0.5)", "valence_spin_splitting_meV": 0, "valence_spin_splitting_coefficient_α_eV_Å": "under 0.05", "conduction_spin_splitting_meV": 0, "conduction_spin_splitting_coefficient_α_eV_Å": "under 0.05"}, "structure": {"cell": {"a": 5.079, "b": 3.523, "c": 8.921, "beta": 97.37}, "sites": [["Zr", "1a", 0, 0, 0], ["Ti", "1b", 0.4313, 0.5, 0.6927], ["S", "1a", 0.1923, 0, 0.528], ["S", "1a", 0.476, 0, 0.8923], ["S", "1a", 0.5917, 0, 0.5251], ["S", "1b", 0.248, 0.5, 0.1791], ["S", "1b", 0.8409, 0.5, 0.1833], ["S", "1b", 0.9517, 0.5, 0.7878]], "relaxed_in": "r²SCAN+rVV10", "starting_structure": "a calculated one from the Materials Project"}, "ground_state": {"method": "r²SCAN+rVV10", "program": "dft", "energy_above_hull_meV_per_atom": 17, "magnetic_order": "none"}, "notes_on_the_results": {"notes": ["Without the coupling, neither edge is a threefold level that lies clear of the other bands, so no split-off energy is given.", "Spins at the valence edge: the band's two branches lie within 1 meV of each other. Near Γ they have no splitting that is linear in k, or one with a coefficient under 0.05 eV Å. The fit gives about 0.029, which is too small to be resolved here.", "Spins at the conduction edge: the band's two branches lie within 1 meV of each other. Near the zone-boundary point k = (0, 0, 0.5) they have no splitting that is linear in k, or one with a coefficient under 0.05 eV Å. The fit gives about 0.013, which is too small to be resolved here.", "The remaining notes are on the crystal's structure and ground state.", "At its size, the gap in r²SCAN+rVV10 is typically 20 to 40% too narrow, by our tests, and can be under half the real one."]}, "run_times": {"this_property": ["r²SCAN single point, 2 runs (8 atoms): 6 s (72 k-points) and 13 s (252 k-points) on 4 vCPUs (AMD EPYC).", "r²SCAN single point with band energies (8 atoms, 150 k-points, bands at 227 k-points): 10 s on 16 vCPUs (AMD EPYC).", "r²SCAN single point with band energies (8 atoms, 150 k-points, bands at 42 k-points): 13 s on 4 vCPUs (AMD EPYC).", "r²SCAN+SOC single point with band energies (8 atoms, 96 k-points, with a search for the band edges over many further k-points): 21 s on 16 vCPUs (AMD EPYC).", "Together these used 10 vCPU-minutes."]}}